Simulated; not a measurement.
{"material": "Sb(0001) on Ta₂C(0001) (anti-CdI₂ structure)", "family": "metal films on conducting carbides and nitrides", "design": {"metal": "Sb(0001)", "substrate": "Ta2C(0001)"}, "interface": "Sb(0001) on Ta₂C(0001) (anti-CdI₂ structure)", "metal_structure": "α-arsenic", "model": "A clean film on a clean face, at 0 K. It is strained to a common cell with at least six of its atoms to a layer, and never to a smaller one or a multiple of that, even where the two lattices match, so it usually meets the face at many different sites. The work of adhesion is the work to part them, or twice the metal's surface energy if that is less. The contact angle follows from it by the Young–Dupré equation.", "method": "r²SCAN+rVV10 with PAW at 450 eV, in the DFT code. The learned potential PET-MAD searched for the face's reconstruction and the film's placing, and DFT relaxed the lowest that it found, with the ceramic's lower half held and the film's outer layers rigid. There is no dipole correction. Each material's crystal and surface energy, and an insulator's band edges, were calculated once beforehand, and aren't among this design's timed runs.", "check_against_measurements": {"summary": "The work of adhesion was compared with published wetting, mostly read at second hand (Samsonov 1980, Xiao 1996, Nicholas 1998, Frage 2002, and others). Nearly all is of liquid drops, whose works were divided by 0.78, the median ratio of the liquids' measured tensions to the calculated surface energies. Only six pairs on these crystals were scored, too few for a verdict. Changes between Ag, Cu, Co and Ni on TiN were 0.89 J/m² off, against 1.68 for predicting none. The one change of substrate was 2.7 J/m² off, against a single doubtful angle for Co on ZrN, so the least change is supported only for a change of metal. On TiN and TiC, Ag, Cu, Co and Sn came out 0.5 to 1.2 J/m² too high. Pairs that reacted in the laboratory or were disputed were left out, though some are allowed here, such as Co on TiC. The angle was not scored, and the height is unchecked. Those six are all on the rock salt structure. Two that were found later, Cu on Mo₂C and Ag on Ti₂SnC, were missed by 0.1 and 0.2 J/m². The second was calculated to wet fully, so its value is just twice silver's surface energy. The other structures are unchecked, as are films of Sb, Bi and compounds.", "properties": {"work of adhesion": {"bar": "missed, with an error in a change of 1.30 J/m² where at most 0.45 was allowed, on 4 independent changes where 8 were needed", "least_change_taken_as_resolved": "1.5 J/m²"}}}, "work_of_adhesion_J_per_m2": 0.6, "work_to_part_J_per_m2": 1.95, "work_to_part_before_sides_relax_J_per_m2": 2.09, "work_to_part_by_PET_MAD_J_per_m2": 1.7, "given_back_as_sides_relax_J_per_m2": {"film": 0.12, "ceramic": 0.02}, "contact_angle_degrees": 0, "metal_surface_energy_J_per_m2": 0.3, "ceramic_surface_energy_mean_of_both_faces_J_per_m2": 3.41, "first_layer_above_highest_ceramic_atom_angstrom": 2.4, "first_layer_to_nearest_ceramic_atom": {"Sb–Ta": {"least_angstrom": 2.72, "mean_angstrom": 2.73, "film_atoms": 7, "film_atoms_near_the_least": 7, "near_means_within_angstrom": 0.35}, "Sb–C": {"least_angstrom": 3.71, "mean_angstrom": 3.89, "film_atoms": 7, "film_atoms_near_the_least": 6, "near_means_within_angstrom": 0.35}}, "in_the_top_angstrom_of_a_cell_of_the_bare_face": "1 Ta", "area_angstrom2": 108.4, "film_principal_strains": [-0.023, -0.023], "angle_as_laid_between_film_shortest_in_plane_bond_and_face_shortest_repeat_degrees": 5.2, "k_mesh": [3, 3, 1], "crystals": ["Ta₂C is indexed in P-3m1, with a = 3.103 Å, c = 4.933 Å, as DFT relaxed it. It started from the Crystallography Open Database's entry 8101059, which PET-MAD relaxed first.", "Sb is indexed in R-3m, with a = 4.328 Å, c = 11.344 Å, as DFT relaxed it. It started from the Crystallography Open Database's entry 9009655, which PET-MAD relaxed first."], "structure_relaxed_by_PET_MAD": {"cell_angstrom": [[3.103, -10.748, 0.0], [10.86, -2.687, 0.0], [0.0, 0.0, 30.068]], "elements": ["Ta", "Ta", "Ta", "Ta", "Ta", "Ta", "Ta", "Ta", "Ta", "Ta", "Ta", "Ta", "Ta", "C", "C", "C", "C", "C", "C", "C", "C", "C", "C", "C", "C", "C", "Ta", "Ta", "Ta", "Ta", "Ta", "Ta", "Ta", "Ta", "Ta", "Ta", "Ta", "Ta", "Ta", "Ta", "Ta", "Ta", "Ta", "Ta", "Ta", "Ta", "Ta", "Ta", "Ta", "Ta", "Ta", "Ta", "C", "C", "C", "C", "C", "C", "C", "C", "C", "C", "C", "C", "C", "Ta", "Ta", "Ta", "Ta", "Ta", "Ta", "Ta", "Ta", "Ta", "Ta", "Ta", "Ta", "Ta", "Sb", "Sb", "Sb", "Sb", "Sb", "Sb", "Sb", "Sb", "Sb", "Sb", "Sb", "Sb", "Sb", "Sb", "Sb", "Sb", "Sb", "Sb", "Sb", "Sb", "Sb", "Sb", "Sb", "Sb", "Sb", "Sb", "Sb", "Sb", "Sb", "Sb", "Sb", "Sb", "Sb", "Sb", "Sb", "Sb", "Sb", "Sb", "Sb", "Sb", "Sb", "Sb"], "positions_angstrom": [[10.861, -9.854, 5.5], [7.758, -9.854, 5.5], [4.656, -9.854, 5.5], [9.31, -7.166, 5.5], [6.207, -7.166, 5.5], [3.104, -7.166, 5.5], [7.758, -4.479, 5.5], [4.656, -4.479, 5.5], [1.553, -4.479, 5.5], [6.207, -1.792, 5.5], [3.104, -1.792, 5.5], [10.861, -4.479, 5.5], [12.413, -12.541, 5.5], [12.412, -10.749, 6.71], [9.309, -10.749, 6.71], [6.206, -10.749, 6.71], [10.861, -8.062, 6.71], [7.758, -8.062, 6.71], [4.655, -8.062, 6.71], [9.309, -5.375, 6.71], [6.206, -5.375, 6.71], [3.104, -5.375, 6.71], [7.758, -2.688, 6.71], [4.655, -2.688, 6.71], [1.552, -2.688, 6.71], [0.001, -0.0, 6.71], [9.308, -8.957, 7.956], [6.206, -8.957, 7.956], [3.103, -8.957, 7.956], [7.757, -6.27, 7.956], [4.654, -6.27, 7.956], [12.411, -8.957, 7.956], [6.206, -3.583, 7.956], [3.103, -3.583, 7.956], [10.86, -6.27, 7.956], [7.757, -11.644, 7.956], [1.551, -0.896, 7.956], [9.308, -3.583, 7.956], [10.86, -11.644, 7.956], [10.872, -9.838, 10.412], [7.76, -9.851, 10.413], [4.668, -9.846, 10.393], [9.312, -7.176, 10.396], [6.194, -7.162, 10.414], [3.108, -7.147, 10.418], [7.751, -4.481, 10.379], [4.641, -4.484, 10.418], [1.568, -4.485, 10.42], [6.196, -1.785, 10.392], [3.111, -1.805, 10.413], [10.871, -4.483, 10.379], [12.415, -12.53, 10.377], [12.423, -10.741, 11.657], [9.317, -10.74, 11.646], [6.214, -10.756, 11.647], [10.87, -8.058, 11.671], [7.754, -8.061, 11.649], [4.654, -8.057, 11.668], [9.309, -5.367, 11.606], [6.201, -5.371, 11.659], [3.108, -5.372, 11.73], [7.767, -2.685, 11.605], [4.657, -2.693, 11.672], [1.56, -2.695, 11.663], [13.964, -13.44, 11.604], [9.306, -8.958, 12.908], [6.213, -8.961, 12.908], [3.103, -8.969, 12.844], [7.776, -6.271, 12.86], [4.666, -6.27, 12.947], [12.409, -8.963, 12.946], [6.224, -3.581, 12.847], [3.106, -3.578, 12.955], [10.854, -6.259, 12.852], [7.762, -11.638, 12.906], [1.548, -0.882, 12.857], [9.314, -3.584, 12.85], [10.853, -11.654, 12.851], [14.971, -17.806, 15.298], [14.169, -10.445, 15.31], [16.779, -14.004, 15.32], [21.466, -20.99, 15.321], [19.061, -17.531, 15.308], [20.831, -13.513, 15.342], [12.465, -14.366, 15.593], [16.932, -16.429, 16.991], [19.292, -19.905, 17.006], [18.668, -12.579, 17.108], [12.65, -16.813, 17.11], [21.1, -16.004, 17.115], [11.99, -9.455, 16.994], [14.488, -12.965, 17.108], [9.795, -8.485, 19.277], [12.233, -11.94, 19.277], [14.671, -15.395, 19.277], [16.444, -11.556, 19.277], [17.109, -18.85, 19.277], [18.882, -15.011, 19.277], [21.32, -18.466, 19.277], [14.893, -17.826, 20.787], [14.228, -10.532, 20.787], [16.666, -13.987, 20.787], [21.542, -20.897, 20.787], [19.104, -17.442, 20.787], [20.877, -13.603, 20.787], [12.455, -14.371, 20.787], [16.888, -16.418, 23.058], [19.326, -19.873, 23.058], [18.661, -12.58, 23.058], [12.677, -16.802, 23.058], [21.098, -16.034, 23.058], [12.012, -9.509, 23.058], [14.45, -12.964, 23.058], [9.795, -8.485, 24.568], [12.233, -11.94, 24.568], [14.671, -15.395, 24.568], [16.444, -11.556, 24.568], [17.109, -18.85, 24.568], [18.882, -15.011, 24.568], [21.32, -18.466, 24.568]]}, "structure_relaxed_by_DFT": {"cell_angstrom": [[3.103, -10.748, 0.0], [10.86, -2.687, 0.0], [0.0, 0.0, 30.068]], "elements": ["Ta", "Ta", "Ta", "Ta", "Ta", "Ta", "Ta", "Ta", "Ta", "Ta", "Ta", "Ta", "Ta", "C", "C", "C", "C", "C", "C", "C", "C", "C", "C", "C", "C", "C", "Ta", "Ta", "Ta", "Ta", "Ta", "Ta", "Ta", "Ta", "Ta", "Ta", "Ta", "Ta", "Ta", "Ta", "Ta", "Ta", "Ta", "Ta", "Ta", "Ta", "Ta", "Ta", "Ta", "Ta", "Ta", "Ta", "C", "C", "C", "C", "C", "C", "C", "C", "C", "C", "C", "C", "C", "Ta", "Ta", "Ta", "Ta", "Ta", "Ta", "Ta", "Ta", "Ta", "Ta", "Ta", "Ta", "Ta", "Sb", "Sb", "Sb", "Sb", "Sb", "Sb", "Sb", "Sb", "Sb", "Sb", "Sb", "Sb", "Sb", "Sb", "Sb", "Sb", "Sb", "Sb", "Sb", "Sb", "Sb", "Sb", "Sb", "Sb", "Sb", "Sb", "Sb", "Sb", "Sb", "Sb", "Sb", "Sb", "Sb", "Sb", "Sb", "Sb", "Sb", "Sb", "Sb", "Sb", "Sb", "Sb"], "positions_angstrom": [[10.861, -9.854, 5.5], [7.758, -9.854, 5.5], [4.656, -9.854, 5.5], [9.31, -7.166, 5.5], [6.207, -7.166, 5.5], [3.104, -7.166, 5.5], [7.758, -4.479, 5.5], [4.656, -4.479, 5.5], [1.553, -4.479, 5.5], [6.207, -1.792, 5.5], [3.104, -1.792, 5.5], [10.861, -4.479, 5.5], [12.413, -12.541, 5.5], [12.412, -10.749, 6.71], [9.309, -10.749, 6.71], [6.206, -10.749, 6.71], [10.861, -8.062, 6.71], [7.758, -8.062, 6.71], [4.655, -8.062, 6.71], [9.309, -5.375, 6.71], [6.206, -5.375, 6.71], [3.104, -5.375, 6.71], [7.758, -2.688, 6.71], [4.655, -2.688, 6.71], [1.552, -2.688, 6.71], [0.001, -0.0, 6.71], [9.308, -8.957, 7.956], [6.206, -8.957, 7.956], [3.103, -8.957, 7.956], [7.757, -6.27, 7.956], [4.654, -6.27, 7.956], [12.411, -8.957, 7.956], [6.206, -3.583, 7.956], [3.103, -3.583, 7.956], [10.86, -6.27, 7.956], [7.757, -11.644, 7.956], [1.551, -0.896, 7.956], [9.308, -3.583, 7.956], [10.86, -11.644, 7.956], [10.865, -9.847, 10.433], [7.756, -9.852, 10.433], [4.664, -9.848, 10.421], [9.308, -7.175, 10.423], [6.2, -7.162, 10.435], [3.108, -7.155, 10.443], [7.751, -4.479, 10.408], [4.643, -4.477, 10.445], [1.557, -4.487, 10.446], [6.197, -1.784, 10.422], [3.102, -1.798, 10.437], [10.864, -4.483, 10.408], [12.412, -12.533, 10.408], [12.418, -10.74, 11.662], [9.312, -10.738, 11.663], [6.209, -10.757, 11.67], [10.864, -8.068, 11.679], [7.75, -8.061, 11.67], [4.658, -8.053, 11.675], [9.304, -5.367, 11.628], [6.194, -5.371, 11.664], [3.103, -5.373, 11.72], [7.764, -2.684, 11.63], [4.644, -2.686, 11.679], [1.555, -2.697, 11.668], [13.957, -13.44, 11.626], [9.3, -8.953, 12.906], [6.204, -8.969, 12.906], [3.106, -8.971, 12.859], [7.761, -6.258, 12.872], [4.66, -6.264, 12.953], [12.413, -8.966, 12.953], [6.218, -3.572, 12.86], [3.096, -3.581, 12.96], [10.844, -6.261, 12.865], [7.771, -11.638, 12.909], [1.534, -0.894, 12.871], [9.308, -3.583, 12.855], [10.862, -11.645, 12.87], [14.945, -17.758, 15.292], [14.129, -10.515, 15.317], [16.712, -14.023, 15.32], [21.526, -20.908, 15.331], [19.126, -17.542, 15.306], [20.882, -13.616, 15.374], [12.454, -14.369, 15.592], [16.984, -16.461, 16.912], [19.244, -19.954, 16.923], [18.669, -12.577, 16.969], [12.648, -16.78, 17.17], [21.122, -16.034, 17.186], [11.979, -9.402, 16.928], [14.445, -12.994, 17.177], [9.795, -8.488, 19.286], [12.233, -11.943, 19.286], [14.671, -15.398, 19.286], [16.444, -11.559, 19.286], [17.109, -18.853, 19.286], [18.882, -15.014, 19.286], [21.32, -18.469, 19.286], [14.893, -17.829, 20.797], [14.228, -10.535, 20.797], [16.666, -13.99, 20.797], [21.542, -20.9, 20.797], [19.104, -17.445, 20.797], [20.877, -13.606, 20.797], [12.455, -14.374, 20.797], [16.887, -16.421, 23.068], [19.325, -19.876, 23.068], [18.66, -12.583, 23.068], [12.676, -16.805, 23.068], [21.098, -16.038, 23.068], [12.012, -9.512, 23.068], [14.449, -12.967, 23.068], [9.795, -8.488, 24.578], [12.233, -11.943, 24.578], [14.671, -15.398, 24.578], [16.444, -11.559, 24.578], [17.109, -18.853, 24.578], [18.882, -15.014, 24.578], [21.32, -18.469, 24.578]]}, "work_of_adhesion_is_capped": "The calculated work to part is larger than the metal's own work of cohesion, so the work of adhesion is the latter. The work to part is the interface's, and a margin of under about 0.1 J/m² doesn't settle which would break first.", "run_times": ["search of a film's placings with PET-MAD (120 atoms): 51 s on 16 vCPUs (AMD EPYC).", "r²SCAN+rVV10 relaxation of a slab, 5 runs (42 to 120 atoms): 41 to 521 s each on 16 vCPUs (AMD EPYC)."]}